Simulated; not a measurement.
{"formula": "Co2SiO4", "space_group": "Fd-3m", "property": "refractive index and optical absorption", "method": {"name": "r²SCAN+U by independent particles, moved to HSE06's gap, without excitons, local fields, phonons or spin–orbit coupling", "program": "dft", "known_error": "We have no test on magnets, and in our tests on 54 other crystals with direct gaps over 1.2 eV, it missed the refractive index measured below the gap by 3% on average."}, "notes": ["In a magnet one shift for all transitions is crude, and those within an ion's own shell, which colour many such crystals, are missing. Its magnetic order, with its orbitals, has less symmetry than the given structure, and so adds to any difference between polarisations. Domains, or warmth, would average that part out.", "The onsets share the error of HSE06's gap. In our tests on 44 magnetic insulators of 3d metals, HSE06 missed the measured gap, mostly an edge of absorption, by 0.7 eV on average, and was usually too wide.", "The remaining notes are on the crystal's structure and ground state.", "In our tests on oxides, the gap in r²SCAN with a U missed measured ones by 0.5 eV on average, and was about as often too wide as too narrow.", "r²SCAN+U can choose the wrong magnetic order, or give one to a crystal that really has none."], "caution": "Some of these results are doubtful; see the notes after them.", "structure": {"origin_choice": 2, "cell": {"a": 8.152}, "sites": [["Co", "16c", 0, 0, 0], ["Si", "8b", 0.375, 0.375, 0.375], ["O", "32e", 0.2578, 0.2578, 0.2578]], "relaxed_in": "r²SCAN+U (U = 2.3 eV on Co)", "starting_structure": "a calculated one from the Materials Project"}, "values": {"refractive_index_at_long_wavelengths": 1.9, "electronic_permittivity": 3.62, "refractive_index_at_589_nm": 1.94, "abbe_number": 37, "onset_of_direct_absorption_at_1_per_μm_eV": 4.06, "onset_above_band_gap_eV": 0.43, "onset_of_direct_absorption_at_10_per_μm_eV": 5.43, "direct_absorption_at_589_nm_per_μm": 0, "efficiency_of_an_ideal_solar_cell_0.5_μm_thick_by_direct_absorption_percent": 0.1}, "measured": ["Measured on Co2SiO4 (beta (modified spinel), Imma): refractive index 1.95 (at 589 nm, greatest principal value).", "Measured on Co2SiO4 (beta (modified spinel), Imma): refractive index 1.91 (at 589 nm, least principal value)."], "ground_state": {"method": "r²SCAN+U", "program": "dft", "energy_above_hull_meV_per_atom": 25, "magnetic_order": "ferromagnetic", "kind_of_order_is_decided_in_this_method": false}, "notes_on_the_results": {"notes": ["Every transition is moved up by 1.03 eV, which makes the least direct gap 3.63 eV, as in HSE06. That is also its band gap.", "The transition across r²SCAN+U's least direct gap, at Γ, is forbidden or nearly so: its Kane energy 2|p|²/m is under 0.01 eV. The first transition at that point whose mean Kane energy is 1 eV or more lies 3.01 eV higher.", "Direct absorption that is under 1 per μm, but can still matter in a thick piece, begins at the least direct gap of 3.63 eV.", "Some polarisation reaches 1 per μm at 3.95 eV, and at 4.19 eV all of them do, a spread of 0.24 eV.", "Up to 11 eV, the mean ε₂, smoothed, has peaks of 0.74 at 4.6 eV and 3.2 at 7.8 eV.", "The order of its spins splits polarisations that the given structure makes alike, so the spread of the onsets is unsure, and the birefringence may owe something to that order.", "The remaining notes are on the crystal's structure and ground state.", "The crystal lies 25 meV per atom above another structure of this formula, one from the Materials Project in space group Pnma.", "The magnetic order is undecided, since the lowest states are too close to rank with confidence.", "The gap depends on the order: in r²SCAN+U and on the same k-points, another state, with opposed spins and no net moment, has a gap that is 0.07 eV wider."]}, "run_times": {"this_property": ["HSE06 single point with band energies (14 atoms, 60 k-points, bands at 5 k-points, spin-polarised): 53 s on 16 vCPUs (AMD EPYC).", "r²SCAN+U single point with independent-particle optics, 2 runs (14 atoms, 384 k-points, spin-polarised): 49 s (1 k-point for the optics, 41 empty bands) and 9.1 min (54 empty bands) on 16 vCPUs (AMD EPYC).", "Together these used 2.9 vCPU-hours."]}}